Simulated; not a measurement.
{"formula": "RbScW2O8", "space_group": "P-3m1", "property": "orbital make-up of the electronic states", "method": {"name": "r²SCAN, with Löwdin's projections of the states", "program": "our DFT code", "known_error": "In our tests on 61 crystals, our DFT code and VASP agreed within 0.05 eV on a centre and 1 point on a share nine times in ten, but another choice of orbitals often changes a share by 10 to 60% of itself, and typically moves a centre by 0.1 eV, or by 0.3 for an early metal's d and 0.7 for a metal's p."}, "notes": ["Our DFT code projects the states on free atoms' orbitals, made orthogonal by Löwdin's method, and our own script averages over energy, so counts and shares are approximate.", "A shell's centre is the mean energy of the middle 80% of its filled states, over all its element's atoms, and its marks are the means around their 10% and 90% points. Its count includes its share of the bonds, so a formally empty shell has one too.", "What a shell has below the lowest energy that is counted, as in the 2s bands of N, O and F, is left out, so its count can be short.", "Energies are from the valence-band top, and states are counted down to −12 eV, or −17 for Rb 4p. A shell may have gaps between its marks, so its centre is a mean and needn't be a level. Weight in a distant band can pull a mark far out, and the centre too.", "The shares of the highest filled and the lowest empty state are means over any states that are degenerate with them. Those within 0.3 eV can differ, since a flatter band nearby can outweigh that state.", "The rest of the states lies in shells that aren't named, such as most elements' outer s, or in no orbital, as between the atoms. Most metals' empty p shells aren't projected on, so their neighbours' counts and shares take in part of that weight.", "The d shell of Sc is wide enough to take in part of the neighbours' states, so its weight in the filled states can be too high.", "These states are calculated without spin–orbit coupling, which would split Rb 4p and W 5d.", "The remaining notes are on the crystal's structure and ground state.", "In a wide-gap oxide of Ti, V, Nb, Ta, Mo or W, the gap in r²SCAN is typically 0 to 15% below the measured edge of absorption, by our tests."], "values": {"filled_shells": {"Rb 4p": {"electrons_per_atom": 6.0, "centre_eV": -7.93, "lower_mark_eV": -8.0, "upper_mark_eV": -7.9}, "Sc 3d": {"electrons_per_atom": 1.1, "centre_eV": -2.75, "lower_mark_eV": -3.9, "upper_mark_eV": -1.0}, "W 5d": {"electrons_per_atom": 3.2, "centre_eV": -3.31, "lower_mark_eV": -4.0, "upper_mark_eV": -2.5}, "O 2p": {"electrons_per_atom": 4.8, "centre_eV": -1.79, "lower_mark_eV": -3.8, "upper_mark_eV": -0.3}}, "shares_within_0.3_eV_of_the_valence_band_top_percent": {"O 2p": 98, "the rest": 1}, "shares_within_0.3_eV_of_the_conduction_band_bottom_percent": {"W 5d": 42, "Sc 3d": 40, "O 2p": 14, "the rest": 3}, "shares_of_the_highest_filled_state_percent": {"O 2p": 99, "the rest": 1}, "shares_of_the_lowest_empty_state_percent": {"W 5d": 43, "Sc 3d": 42, "O 2p": 12, "the rest": 3}}, "structure": {"cell": {"a": 5.833, "c": 7.541}, "sites": [["Rb", "1a", 0, 0, 0], ["Sc", "1b", 0, 0, 0.5], ["W", "2d", "1/3", "2/3", 0.2591], ["O", "2d", "1/3", "2/3", 0.0286], ["O", "6i", 0.1654, 0.8346, 0.3341]], "relaxed_in": "r²SCAN", "starting_structure": "a calculated one from the Materials Project"}, "ground_state": {"method": "r²SCAN", "program": "our DFT code", "energy_above_hull_meV_per_atom": 6, "magnetic_order": "none"}, "notes_on_the_results": {"notes": ["The highest energy at which Rb 4p holds most of the states is −7.87 eV, and the next band begins 3.55 eV above that.", "The remaining notes are on the crystal's structure and ground state.", "The crystal lies 6 meV per atom above another structure of this formula, one from the Materials Project in space group C2/c."]}, "run_times": {"this_property": ["Our DFT code, r²SCAN single point with density of states (12 atoms, 100 k-points, 968-point k-mesh for the density of states): 17 s on 16 vCPUs (Intel Xeon)."]}}